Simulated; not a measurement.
{"material": "amorphous SiO₂/largely crystalline HfO₂ with an oxide layer of 75% Zr and 25% Ta", "family": "dipole layers between amorphous silica and largely crystalline hafnia", "design": {"dopant": "Zr", "codopant": "Ta", "share": 25}, "added_cations_1e14_per_cm2": {"Ta": 1.81, "Zr": 5.44}, "method": "Learned potentials made this structure. NEP89 quenched the two films, and PET-MAD relaxed them, and then, with every mass set to 25 u, melted the middle of the stack at 5000 K, held it at 3200 K for 4.5 ps, cooled it to 1400 K in 9 ps and then to 100 K, and relaxed it. r²SCAN at 500 eV (PAW, Γ point, dipole correction) then relaxed it for up to 12 steps, towards 0.12 eV/Å. Atoms tagged 0 stayed where the potentials put them, and those tagged 2 moved as one body. The undoped stacks' and crystalline oxides' values were calculated beforehand in the DFT code, with the same PAW files. A threshold shift is the vacuum step of a blank, which is the same stack with a layer of HfO₂, less this stack's.", "check_against_measurements": "This method missed its check: for six elements, differences between mean shifts were 0.32 V off, where 0.25 was allowed and predicting no change gives 0.44. That supports a large change's direction, and not its size. The other quantities are unchecked. No measured shift was compared for Zr.", "limits": "There is no silicon channel, gate metal or fixed charge, and the layer was put at the interface by hand. The potentials have no explicit long-range electrostatics. PET-MAD's energies favour large dipoles more than r²SCAN's do, so it probably exaggerates differences between layers. The slab's free faces can set its gap. The melt's height is fixed by an assumed volume for each oxide, which the added thickness mostly repeats.", "note": "This is one small glass. Its step scatters from glass to glass by 0.6 to 1.2 V, depending on the layer, so only the mean of many is a prediction. A state's shares are as the DFT code divides it among the atoms, and another division would give other shares.", "zero_of_the_shifts": "The blank only adds HfO₂ to HfO₂, which should shift nothing, yet its vacuum step lies 0.26 ± 0.05 V from that of the stack with no layer, for an unknown cause. So the zero of these shifts is unsure by about that much, and those from the blank were mostly more negative than the measured ones. This layer's mean shift is negative from the blank and positive from the stack with no layer, so the calculation doesn't show which way it moves a threshold.", "threshold_shift_of_all_cells_V": {"mean": -0.126, "standard_error": 0.059, "cells": 127, "mean_from_the_stack_with_no_layer": 0.139}, "r2SCAN": {"vacuum_step_hafnia_less_silica_eV": -0.96, "slab_gap_eV": 3.753, "highest_filled_state_shares": {"O": 0.93, "Si": 0.0, "Hf": 0.04, "Zr": 0.03, "Ta": 0.0}, "lowest_empty_state_shares": {"O": 0.33, "Si": 0.01, "Hf": 0.11, "Zr": 0.38, "Ta": 0.17}, "threshold_shift_V": -0.435, "largest_force_left_eV_per_angstrom": 0.098, "dopants": {"Ta": {"effective_coordination_number": 4.7, "oxygen_bond_angstrom": 1.923, "share_of_its_oxygens_on_Si": 0.1, "share_of_its_oxygens_on_Hf": 0.7}, "Zr": {"effective_coordination_number": 5.31, "oxygen_bond_angstrom": 2.086, "share_of_its_oxygens_on_Si": 0.21, "share_of_its_oxygens_on_Hf": 0.71}}, "Si_O_Si_bridges": 43, "oxygens_on_one_Si": 10, "O_O_bonds": 0}, "structure_from_the_learned_potentials": {"cell_angstrom": [10.5, 10.5, 29.0], "elements": "O O Si O Si O O O O O Si Si O O O O O O O Si O O Si O O O O O Si O O O O Si O Si O Si O O Si O O O Si O O O Si O Si Si Si Si Si O O O O O O O O O Si Si Si Si O Si O Si O O O Hf O O O O O O O Hf Hf O O O O O Hf Hf O O O O O O Hf Hf O O Hf O Hf O O Hf Hf O Hf Hf O O Hf O Hf O O Hf O O O O O O Hf O Hf O O Hf O O O Hf O Hf Hf O O Hf Hf O O Zr Ta Zr O O Zr O Ta O O O O O O Zr O O O O O Zr Zr O O", "tags": "1110110010000111110001001100101010111010100110110100000000110000011111112122121211122221112122111121111112211221122212222121222211221112112221121111111111111111111111111", "positions_angstrom": [[2.448, 3.435, 11.686], [10.221, 4.368, 9.389], [2.035, 0.578, 9.398], [2.556, 7.418, 8.633], [2.288, 1.858, 11.334], [10.07, 0.126, 13.796], [2.048, 0.667, 7.806], [3.734, 3.728, 5.872], [1.661, 9.56, 9.717], [0.396, 8.59, 7.588], [4.088, 7.032, 8.283], [5.14, 9.681, 6.754], [4.251, 5.845, 7.195], [4.732, 0.641, 15.139], [3.347, 9.382, 13.949], [1.365, 0.305, 15.802], [0.302, 7.46, 10.077], [1.279, 5.756, 11.796], [7.866, 5.01, 7.484], [4.957, 4.532, 6.557], [5.914, 10.472, 7.955], [8.331, 10.488, 9.104], [1.022, 4.642, 8.446], [4.654, 8.32, 7.493], [6.713, 1.254, 10.601], [6.377, 9.192, 10.252], [7.579, 8.41, 7.784], [7.849, 2.363, 8.223], [8.483, 10.39, 13.696], [9.134, 9.117, 5.712], [7.746, 1.305, 14.127], [1.551, 3.405, 7.534], [7.462, 4.292, 9.818], [1.189, 8.236, 8.937], [2.836, 6.698, 13.976], [0.465, 7.197, 11.697], [4.089, 7.919, 11.945], [7.139, 3.821, 8.303], [3.922, 5.393, 11.558], [9.204, 5.132, 5.34], [2.449, 4.924, 11.06], [6.347, 9.361, 5.678], [3.873, 10.435, 6.081], [2.262, 4.945, 9.458], [2.917, 8.047, 13.077], [7.524, 7.031, 5.597], [6.338, 6.51, 11.925], [1.06, 1.596, 10.248], [2.306, 0.413, 6.222], [3.345, 1.09, 10.297], [7.704, 5.474, 5.935], [7.001, 9.549, 8.778], [0.225, 5.644, 5.728], [2.143, 3.384, 5.992], [7.676, 8.526, 6.159], [5.615, 3.677, 7.774], [6.231, 4.824, 5.528], [2.024, 1.841, 5.489], [4.933, 6.773, 9.629], [9.033, 2.353, 10.544], [0.423, 7.21, 5.272], [0.58, 5.734, 7.322], [1.295, 9.807, 5.557], [1.266, 4.502, 5.164], [0.193, 8.676, 5.997], [4.891, 6.686, 11.251], [8.986, 3.983, 10.402], [8.017, 1.498, 9.618], [8.983, 4.821, 11.751], [6.524, 10.359, 11.419], [5.298, 0.027, 12.469], [4.883, 10.016, 13.942], [9.329, 6.85, 22.002], [8.083, 5.747, 17.694], [7.579, 9.603, 23.775], [5.832, 8.314, 23.396], [5.418, 9.907, 17.551], [2.333, 4.33, 21.812], [4.496, 8.251, 19.675], [4.083, 1.92, 23.834], [3.705, 3.085, 19.923], [9.554, 4.635, 15.568], [9.512, 3.406, 18.415], [9.335, 3.072, 23.4], [0.58, 0.486, 22.301], [5.837, 4.322, 21.815], [0.585, 1.92, 23.829], [3.746, 1.466, 17.396], [0.567, 5.376, 20.234], [9.818, 0.062, 18.267], [9.33, 8.315, 23.394], [0.339, 3.685, 16.882], [4.076, 9.604, 23.77], [7.58, 7.163, 23.822], [9.862, 2.007, 15.989], [4.026, 0.371, 20.205], [4.284, 5.557, 20.181], [5.584, 4.756, 18.13], [7.581, 5.731, 22.296], [5.957, 1.472, 16.928], [7.596, 0.155, 20.21], [0.264, 8.301, 19.779], [5.754, 9.905, 19.63], [0.149, 5.708, 17.688], [2.138, 8.874, 19.873], [4.078, 7.165, 23.822], [4.081, 4.36, 23.767], [2.401, 4.792, 19.678], [9.242, 5.044, 19.301], [0.576, 9.606, 23.766], [4.079, 5.733, 22.296], [6.458, 5.158, 16.271], [7.324, 5.387, 20.137], [7.585, 1.918, 23.836], [4.081, 0.486, 22.308], [0.582, 4.361, 23.763], [5.8, 6.768, 19.139], [5.835, 9.573, 21.817], [2.332, 6.853, 21.998], [5.835, 3.068, 23.402], [2.334, 1.6, 22.013], [2.39, 9.926, 18.23], [5.83, 6.847, 22.005], [2.304, 5.394, 16.374], [2.328, 9.576, 21.812], [9.333, 4.325, 21.812], [2.334, 3.072, 23.398], [5.834, 1.597, 22.02], [3.19, 10.267, 16.392], [0.444, 7.994, 16.248], [9.332, 1.601, 22.016], [7.582, 0.484, 22.309], [7.56, 0.304, 16.686], [6.09, 1.971, 18.853], [5.838, 8.872, 14.529], [2.33, 8.317, 23.391], [7.624, 6.622, 15.153], [5.599, 3.662, 19.781], [0.58, 5.735, 22.29], [7.585, 4.359, 23.77], [9.325, 9.576, 21.815], [9.022, 9.297, 19.543], [0.871, 1.602, 14.224], [0.581, 7.165, 23.818], [9.934, 2.842, 13.495], [6.781, 8.796, 16.296], [1.927, 7.092, 17.031], [7.963, 6.05, 12.927], [6.999, 3.124, 16.244], [8.654, 8.446, 17.319], [2.582, 1.455, 19.162], [7.156, 8.252, 19.479], [8.515, 3.004, 14.669], [7.846, 9.936, 12.284], [1.49, 8.283, 12.362], [9.601, 7.212, 12.556], [1.725, 3.33, 18.426], [2.365, 6.871, 18.854], [5.858, 7.093, 17.139], [3.022, 4.817, 14.588], [8.399, 9.272, 14.897], [1.748, 3.262, 15.128], [1.13, 0.422, 20.18], [2.157, 1.218, 12.786], [4.807, 4.721, 15.202], [9.712, 10.25, 16.397], [9.292, 6.658, 16.376], [3.243, 8.208, 16.447], [7.406, 4.36, 13.963]]}, "structure_after_r2SCAN": {"cell_angstrom": [10.5, 10.5, 29.0], "elements": "O O Si O Si O O O O O Si Si O O O O O O O Si O O Si O O O O O Si O O O O Si O Si O Si O O Si O O O Si O O O Si O Si Si Si Si Si O O O O O O O O O Si Si Si Si O Si O Si O O O Hf O O O O O O O Hf Hf O O O O O Hf Hf O O O O O O Hf Hf O O Hf O Hf O O Hf Hf O Hf Hf O O Hf O Hf O O Hf O O O O O O Hf O Hf O O Hf O O O Hf O Hf Hf O O Hf Hf O O Zr Ta Zr O O Zr O Ta O O O O O O Zr O O O O O Zr Zr O O", "tags": "1110110010000111110001001100101010111010100110110100000000110000011111112122121211122221112122111121111112211221122212222121222211221112112221121111111111111111111111111", "positions_angstrom": [[2.52, 3.41, 11.672], [10.228, 4.355, 9.371], [2.075, 0.563, 9.39], [2.556, 7.418, 8.633], [2.421, 1.834, 11.297], [10.235, 0.034, 13.562], [2.048, 0.667, 7.806], [3.734, 3.728, 5.872], [1.675, 9.556, 9.718], [0.396, 8.59, 7.588], [4.088, 7.032, 8.283], [5.14, 9.681, 6.754], [4.251, 5.845, 7.195], [4.913, 0.535, 15.046], [3.47, 9.289, 13.933], [1.518, 0.16, 15.66], [0.323, 7.446, 10.078], [1.324, 5.721, 11.774], [7.866, 5.01, 7.484], [4.957, 4.532, 6.557], [5.914, 10.472, 7.955], [8.343, 10.476, 9.083], [1.022, 4.642, 8.446], [4.654, 8.32, 7.493], [6.75, 1.239, 10.588], [6.379, 9.16, 10.226], [7.579, 8.41, 7.784], [7.849, 2.363, 8.223], [8.646, 10.304, 13.549], [9.134, 9.117, 5.712], [7.926, 1.222, 13.991], [1.551, 3.405, 7.534], [7.482, 4.272, 9.821], [1.189, 8.236, 8.937], [2.927, 6.608, 13.938], [0.525, 7.168, 11.689], [4.147, 7.872, 11.905], [7.139, 3.821, 8.303], [3.975, 5.35, 11.521], [9.204, 5.132, 5.34], [2.492, 4.895, 11.037], [6.347, 9.361, 5.678], [3.873, 10.435, 6.081], [2.28, 4.931, 9.441], [2.996, 7.966, 13.058], [7.524, 7.031, 5.597], [6.391, 6.455, 11.88], [1.137, 1.578, 10.281], [2.306, 0.413, 6.222], [3.43, 1.088, 10.206], [7.704, 5.474, 5.935], [7.001, 9.549, 8.778], [0.225, 5.644, 5.728], [2.143, 3.384, 5.992], [7.676, 8.526, 6.159], [5.615, 3.677, 7.774], [6.231, 4.824, 5.528], [2.024, 1.841, 5.489], [4.966, 6.744, 9.599], [9.077, 2.322, 10.506], [0.423, 7.21, 5.272], [0.58, 5.734, 7.322], [1.295, 9.807, 5.557], [1.266, 4.502, 5.164], [0.193, 8.676, 5.997], [4.948, 6.642, 11.216], [9.011, 3.951, 10.389], [8.042, 1.485, 9.597], [9.048, 4.764, 11.746], [6.59, 10.324, 11.373], [5.364, -0.026, 12.404], [5.016, 9.91, 13.864], [9.567, 6.655, 21.834], [8.292, 5.604, 17.53], [7.817, 9.407, 23.607], [6.07, 8.118, 23.227], [5.627, 9.748, 17.398], [2.572, 4.135, 21.644], [4.725, 8.082, 19.506], [4.321, 1.725, 23.666], [3.94, 2.917, 19.759], [9.763, 4.52, 15.425], [9.731, 3.285, 18.235], [9.573, 2.876, 23.232], [0.819, 0.291, 22.133], [6.075, 4.126, 21.647], [0.823, 1.725, 23.66], [3.932, 1.292, 17.27], [0.809, 5.179, 20.065], [10.04, -0.087, 18.11], [9.568, 8.119, 23.226], [0.573, 3.572, 16.728], [4.314, 9.409, 23.601], [7.818, 6.967, 23.654], [10.064, 1.899, 15.827], [4.249, 0.186, 20.042], [4.526, 5.379, 20.015], [5.794, 4.588, 17.957], [7.819, 5.536, 22.127], [6.16, 1.324, 16.78], [7.831, -0.013, 20.039], [0.483, 8.123, 19.592], [5.979, 9.736, 19.467], [0.358, 5.593, 17.538], [2.366, 8.696, 19.711], [4.316, 6.969, 23.653], [4.319, 4.164, 23.599], [2.642, 4.616, 19.512], [9.472, 4.904, 19.135], [0.815, 9.41, 23.598], [4.317, 5.538, 22.127], [6.653, 5.009, 16.113], [7.546, 5.202, 19.967], [7.823, 1.723, 23.668], [4.32, 0.291, 22.139], [0.821, 4.166, 23.595], [6.023, 6.6, 18.977], [6.073, 9.377, 21.649], [2.57, 6.657, 21.829], [6.073, 2.873, 23.234], [2.572, 1.405, 21.845], [2.574, 9.768, 18.08], [6.069, 6.651, 21.837], [2.497, 5.207, 16.248], [2.566, 9.381, 21.643], [9.571, 4.13, 21.644], [2.572, 2.877, 23.23], [6.072, 1.402, 21.852], [3.35, 10.104, 16.259], [0.654, 7.849, 16.099], [9.57, 1.405, 21.848], [7.821, 0.288, 22.14], [7.751, 0.161, 16.547], [6.292, 1.79, 18.708], [5.986, 8.756, 14.39], [2.568, 8.121, 23.223], [7.799, 6.566, 15.032], [5.834, 3.495, 19.614], [0.818, 5.54, 22.122], [7.824, 4.163, 23.602], [9.563, 9.38, 21.647], [9.247, 9.135, 19.377], [1.021, 1.479, 14.105], [0.82, 6.97, 23.649], [10.113, 2.747, 13.352], [6.978, 8.65, 16.146], [2.129, 6.924, 16.887], [8.032, 6.024, 12.892], [7.208, 2.976, 16.12], [8.854, 8.316, 17.156], [2.803, 1.295, 19.022], [7.381, 8.084, 19.312], [8.711, 2.914, 14.55], [7.935, 9.863, 12.166], [1.563, 8.231, 12.367], [9.666, 7.177, 12.545], [1.934, 3.162, 18.272], [2.59, 6.698, 18.704], [6.07, 6.944, 16.988], [3.194, 4.679, 14.437], [8.582, 9.182, 14.738], [1.93, 3.131, 14.986], [1.349, 0.226, 20.031], [2.395, 1.146, 12.728], [4.978, 4.621, 15.048], [9.908, 10.111, 16.256], [9.499, 6.536, 16.233], [3.451, 8.044, 16.334], [7.552, 4.297, 13.944]]}, "run_times": ["melt and quench of 2 cells with the learned potential PET-MAD, 64 runs (169 atoms): 3,575 to 5,745 s each on 4 vCPUs (AMD EPYC).", "r²SCAN relaxation, 128 runs (169 atoms): 101 to 1,097 s each on 16 vCPUs (AMD EPYC, Intel Xeon).", "HSE06 single point, 4 runs (169 atoms): 649 to 826 s each on 16 vCPUs (AMD EPYC, Intel Xeon)."]}